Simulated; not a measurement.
{"formula": "AgGaAl", "space_group": "P3m1", "property": "plasma frequency and Fermi velocity", "method": {"name": "r²SCAN", "program": "The DFT code and BoltzTraP2 26.3.1", "known_error": "In our tests on 28 metals, its plasma frequencies missed the measured ones by 13% in the median and were mostly too high, most of all in the magnets Fe and FeSn, at 1.7 and 2.6 times the measured."}, "notes": ["BoltzTraP2 interpolated the bands from 1103 irreducible k-points. The sums over the Fermi surface are at 300 K, without spin–orbit coupling. The plasma frequency is Drude's, unscreened. All electrons are taken to have one mean free path λ, which isn't calculated. Correlations that make electrons heavier are left out."], "values": {"plasma_frequency_eV": 7.58, "rms_fermi_velocity_1e5_m_per_s": 12.0, "resistivity_times_mean_free_path_1e-16_ohm_m2": 10.8, "lowest_plasma_frequency_eV": 5.65, "highest_plasma_frequency_eV": 8.39, "resistivity_times_mean_free_path_along_best_axis_1e-16_ohm_m2": 9.1, "resistivity_times_mean_free_path_along_worst_axis_1e-16_ohm_m2": 17.4}, "structure": {"cell": {"a": 3.003, "c": 6.401}, "sites": [["Ag", "1a", 0, 0, 0], ["Ga", "1b", "1/3", "2/3", 0.3387], ["Al", "1c", "2/3", "1/3", 0.6719]], "relaxed_in": "r²SCAN", "starting_structure": "a calculated one from the Alexandria database"}, "ground_state": {"method": "r²SCAN", "program": "dft", "energy_above_hull_meV_per_atom": 35, "magnetic_order": "none"}, "notes_on_the_results": {"notes": ["The plasma frequency is 8.39 eV in the ab plane and 5.65 along c, with a root mean square of 7.58. On their own k-mesh, these sums have 0.26 states per eV and atom at the Fermi level.", "The resistivity times λ is 9.10 × 10⁻¹⁶ Ω m² in the ab plane and 17.4 along c, with a harmonic mean of 10.8."]}, "run_times": {"this_property": ["r²SCAN single point with band energies, 5 runs (3 atoms, 882 k-points): from 11 s (bands at 192 k-points) to 24 s (bands at 1,103 k-points) on 4 vCPUs (AMD EPYC), summing to 83 s.", "BoltzTraP2, band interpolation and Boltzmann transport, 3 runs (3 atoms, 4 bands): from 9 s (192 irreducible k-points) to 12 s (1,103 irreducible k-points) on 4 vCPUs, summing to 30 s.", "Together these used 7.5 vCPU-minutes."]}}